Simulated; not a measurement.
{"formula": "LaMg5", "space_group": "Cmmm", "property": "optical response and colour of a metal", "method": {"name": "r²SCAN", "program": "dft", "known_error": "In our tests on 21 metals, its reflectance near 633 nm missed the measured one by 4 percentage points in the median, but by 19 to 28 in copper, TiN and AuAl₂, and in an earlier test by 38 in VN."}, "notes": ["The spectrum is that of independent particles, without local fields or spin–orbit coupling. The free electrons' damping isn't calculated, but taken as 0.1 eV. The transitions between bands are smeared by 0.1 eV, and their lifetimes, which would smooth peaks and dips, are left out.", "A reflectance is a flat surface's at normal incidence, and the colour is that of its mirror reflection in daylight. They and ε are means over polarisations. The film is free-standing and has that mean ε, and the sunlight is AM1.5G. The sphere is far smaller than the wavelength, and a value for a range is a mean over photon energy.", "r²SCAN misplaces the f levels of La, so the transitions from or to them are unreliable.", "The lowest plasmon is taken as the first energy at which ε₁ rises through zero with an ε₂ under 2, or under 5 if that zero is sharp. The strongest peak of energy loss can lie far higher. Over 8 eV ε₁ often grazes zero, so the plasmon can be many eV wide, and another zero could have counted. Its energy hasn't been tested against measurement."], "values": {"unscreened_plasma_energy_of_free_electrons_eV": 3.96, "least_unscreened_plasma_energy_over_polarisations_eV": 3.52, "polarisation_of_plasmon_and_onset": "along b", "lowest_plasmon_eV": 10.73, "interband_onset_eV": null, "reflectance_percent": {"450 nm": 65, "550 nm": 71, "633 nm": 72, "650 nm": 71}, "permittivity_at_633_nm": {"ε1": -16, "ε2": 23}, "interband_ε2": {"0.5 eV": 51, "0.75 eV": 51, "1 eV": 47, "1.25 eV": 34, "1.5 eV": 28, "2 eV": 21, "3 eV": 9.4, "5 eV": 3.2}, "plasmonic_quality_−ε1/ε2_at_633_nm": 0.7, "colour_CIELAB": {"L*": 87, "a*": 0, "b*": 4, "C*": 4}, "sunlight_absorbed_by_an_opaque_piece_percent": 32, "daylight_through_a_10_nm_film_percent": 23, "width_of_hyperbolic_range_eV": 0.0, "absorption_of_a_small_sphere_in_water_um2_per_um3": {"400 to 700 nm": 16, "700 to 1350 nm": 4.0}, "mean_interband_ε2_from_800_to_2500_nm": 42}, "structure": {"cell": {"a": 5.102, "b": 12.003, "c": 5.065}, "sites": [["La", "2a", 0, 0, 0], ["Mg", "2c", 0.5, 0, 0.5], ["Mg", "4i", 0, 0.3196, 0], ["Mg", "4j", 0, 0.1771, 0.5]], "relaxed_in": "r²SCAN", "starting_structure": "a calculated one from the Alexandria database"}, "ground_state": {"method": "r²SCAN", "program": "dft", "energy_above_hull_meV_per_atom": 81, "magnetic_order": "none"}, "notes_on_the_results": {"notes": ["The free electrons' plasma energy is 3.96 eV (4.0 along a, 4.3 along b and 3.5 along c). The plasmon is given for light polarised along b, where the crystal conducts best. With the transitions between bands, the lowest plasmon lies at 10.73 eV, where that polarisation's ε₁ rises through zero and ε₂, with the free electrons' part, is 0.17.", "For light polarised along b, the ε₂ of the transitions between bands is already over 1 at 0.3 eV, the lowest energy that is looked at, so no onset is given. A clear window, in which it stays under 1 just above the plasmon, is looked for only where the plasmon lies under 5 eV.", "At 633 nm, depending on the polarisation, it reflects 69% along a, 76% along b and 70% along c, a contrast of 7 points.", "The absorption of a small sphere of it in water has no strong, clear peak between 0.5 and 5 eV, but rises to 146 μm² per μm³ by 5 eV. The sphere's plasmon needs ε₁ near −3.5 and a small ε₂.", "From 0.61 eV to 1.06 eV, ε₁ is negative for one polarisation and positive for another, and that is the widest of several such stretches. But to count as hyperbolic it has to be larger in size than ε₂ in both, and no such range is 0.05 eV wide. Within that stretch it comes nearest at 0.87 eV, where ε is −8.5 + 39i along a, −20 + 70i along b and 8.9 + 45i along c.", "The remaining notes are on the crystal's structure and ground state.", "Another structure of this formula, one built by analogy in space group P6/mmm, lies 45 meV per atom below the crystal."]}, "run_times": {"this_property": ["r²SCAN single point with independent-particle optics (6 atoms, 420 k-points, 210-point k-mesh for the optics, 88 bands, k·p interpolation between the k-points): 52 s on 4 vCPUs (Intel Xeon)."]}}